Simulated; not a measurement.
{"formula": "Sr2Pd3O8", "space_group": "R-3m", "property": "Seebeck coefficient against doping and temperature", "of": {"carriers": "electrons"}, "method": {"name": "Boltzmann equation at a constant relaxation time, on HSE06's bands with spin–orbit coupling, as our own script fitted them to its levels and r²SCAN's", "program": "The DFT code and BoltzTraP2 26.3.1", "known_error": "In our tests on 16 doped crystals with gaps under 1 eV in r²SCAN, it missed 66 measured coefficients by 20 μV/K in the median, and nine in ten by under 70."}, "notes": ["BoltzTraP2 interpolated the bands from 134 k-points that symmetry leaves distinct, and misses further points near the edges by about 1 meV.", "Each mass is that of one parabolic band with as many electrons and the same conductivity or Seebeck coefficient.", "The values without an axis are for grains of all orientations side by side.", "While one sign of carrier conducts, the coefficient depends on how the relaxation time changes with energy, and not on its length. The second set of values has scattering in proportion to the density of states, which in doped crystals missed measurements by more, nearly always falling short, and sometimes had the wrong sign.", "Doping only moves the Fermi level in the static crystal's bands, which is crude at 10²¹ per cm³. Phonon drag and polarons are left out, and whether the crystal can be so doped or so heated isn't calculated."], "caution": "Some of these results are doubtful; see the notes after them.", "values": {"net_doping_per_cm3": [1e+18, 1e+19, 1e+20, 1e+21], "seebeck_coefficient_microvolt_per_K": {"300 K": [-716, -518, -320, -124], "600 K": [-765, -566, -368, -167], "900 K": [-790, -592, -393, -193]}, "seebeck_coefficient_with_scattering_by_density_of_states_microvolt_per_K": {"300 K": [-697, -498, -302, -111], "600 K": [-753, -554, -356, -157], "900 K": [-786, -588, -390, -192]}, "seebeck_coefficient_by_axis_microvolt_per_K": {"a": {"300 K": [-715, -517, -319, -123], "600 K": [-763, -564, -366, -165], "900 K": [-791, -593, -394, -194]}, "c": {"300 K": [-718, -520, -321, -126], "600 K": [-768, -570, -371, -171], "900 K": [-789, -591, -392, -190]}}, "conductivity_over_relaxation_time_1e18_per_ohm_m_s": {"300 K": [0.014, 0.14, 1.4, 13], "600 K": [0.011, 0.11, 1.1, 10], "900 K": [0.0092, 0.092, 0.92, 8.5]}, "conductivity_over_relaxation_time_by_axis_1e18_per_ohm_m_s": {"a": {"300 K": [0.013, 0.13, 1.3, 12], "600 K": [0.01, 0.1, 1.0, 9.5], "900 K": [0.0085, 0.085, 0.84, 7.8]}, "c": {"300 K": [0.016, 0.16, 1.5, 14], "600 K": [0.013, 0.13, 1.3, 12], "900 K": [0.011, 0.11, 1.1, 9.9]}}, "fermi_level_above_the_conduction_band_bottom_eV": {"300 K": [-0.16, -0.1, -0.04, 0.04], "600 K": [-0.37, -0.25, -0.13, 0.01], "900 K": [-0.59, -0.41, -0.23, -0.03]}, "conductivity_mass_in_electron_masses": {"300 K": [2.0, 2.0, 2.0, 2.2], "600 K": [2.5, 2.5, 2.5, 2.7], "900 K": [3.0, 3.1, 3.1, 3.3]}, "seebeck_mass_in_electron_masses": {"300 K": [5.6, 5.6, 5.5, 4.7], "600 K": [4.1, 4.1, 4.0, 3.6], "900 K": [3.3, 3.3, 3.3, 3.0]}, "highest_power_factor_over_relaxation_time_1e10_W_per_m_K2_s": {"300 K": 22, "600 K": 30, "900 K": 32}, "doping_at_that_power_factor_per_cm3": {"300 K": 5e+20, "600 K": 8e+20, "900 K": 1e+21}, "seebeck_coefficient_at_that_power_factor_microvolt_per_K": {"300 K": -176, "600 K": -191, "900 K": -193}, "gap_of_these_bands_eV": 2.35}, "structure": {"cell": {"a": 6.221, "c": 16.266}, "sites": [["Sr", "6c", 0, 0, 0.3543], ["Pd", "9d", 0.5, 0, 0.5], ["O", "6c", 0, 0, 0.1065], ["O", "18h", 0.1481, 0.8519, 0.2323]], "relaxed_in": "r²SCAN", "starting_structure": "a calculated one, made by putting other elements into a structure from the Materials Project or the Crystallography Open Database and relaxing it with the learned potential PET-OMat"}, "ground_state": {"method": "r²SCAN", "program": "dft", "energy_above_hull_meV_per_atom": 20, "magnetic_order": "none"}, "notes_on_the_results": {"notes": ["The bands are r²SCAN's, corrected by a fit to HSE06's own levels at 35 k-points. Near the edges the fit misses a point that is left out of it by about 6 meV, on average.", "The bands have a gap of 2.35 eV, against a gap of 0.82 eV in r²SCAN with spin–orbit coupling.", "Within 0.3 eV of their bottom, the conduction bands have minima at a point near k = (0, 0.38, 0.04) (one valley). Here k is in the reciprocal axes of the conventional cell. Valleys with a barrier of under 15 meV between them count as one.", "The highest power factor is sought among the dopings of 10¹⁷ to 10²¹ per cm³ that give the coefficient the carriers' own sign, and leave the Fermi level within 0.5 eV of the gap. At 900 K it is still rising at one of those limits.", "The remaining notes are on the crystal's structure and ground state.", "The crystal lies 20 meV per atom above another structure of this formula, one from Alexandria in space group C2/m.", "In our tests on compounds of Rh, Ir, Pd, Pt or Au with oxygen or a halogen, so narrow a gap in r²SCAN was typically 45 to 65% narrower than HSE06's, which may itself be too wide."]}, "run_times": {"this_property": ["r²SCAN+SOC single point with band energies, 4 runs (13 atoms, 100 k-points): from 9 s (bands at 5 k-points) to 21 s (bands at 69 k-points) on 16 vCPUs (AMD EPYC), summing to 61 s.", "Gaussian-process model of a hybrid's correction to the bands, 3 runs: 1 to 2 s each on 4 vCPUs (AMD EPYC), summing to 5 s.", "HSE06+SOC single point with band energies, 2 runs (13 atoms, 25 k-points, light settings): 79 s (bands at 12 k-points) and 2.3 min (bands at 18 k-points) on 16 vCPUs (AMD EPYC).", "BoltzTraP2, band interpolation and Boltzmann transport (13 atoms, 12 bands, 134 irreducible k-points): 6 s on 4 vCPUs (AMD EPYC).", "BoltzTraP2, band interpolation and search for valleys (13 atoms, 12 bands, 134 irreducible k-points): 3 s on 4 vCPUs (AMD EPYC).", "Together these used 75 vCPU-minutes."]}}